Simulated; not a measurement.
{"formula": "YIn3", "space_group": "Pm-3m", "property": "surface energy and work function", "of": {"face": "(1 1 0)", "termination": "half a plane of YIn, with 2 In at 1.63 Å beneath it as cut"}, "method": {"name": "r²SCAN on a slab", "program": "dft", "known_error": "In our r²SCAN tests, work functions were 0.2 eV too low on average and up to 0.7 (37 faces of 16 crystals), and five elements' mean surface energies within 21% of measurement; compounds' are untested."}, "notes": ["The surface stress is rough: in our test on one face of a metal, it went from 0.8 to 1.9 N/m with the mesh and the thickness.", "The cut leaves half of one plane on each side, and a face that ends in a whole plane can have very different values.", "The cut breaks 19.9 In–In (3.26 Å) and 19.9 Y–In (3.26 Å) bonds per nm², for the two new faces together.", "The slab is bare and stoichiometric. A learned potential (PET-OMat) chose its cut and starting positions, from which r²SCAN relaxed it. A reconstruction may have been missed, and no other thickness was tried."], "caution": "The crystal's structure or ground state is in some doubt; see the notes after the results.", "structure": {"cell": {"a": 4.614}, "sites": [["Y", "1a", 0, 0, 0], ["In", "3c", 0, 0.5, 0.5]], "relaxed_in": "r²SCAN", "starting_structure": "a measured one from the Crystallography Open Database", "slab": {"atoms": 40, "thickness_A": 16.3, "surface_cell": {"a": 6.52, "b": 9.23, "gamma": 90.0}}}, "values": {"surface_energy_J_per_m2": 0.89, "work_function_eV": 3.69, "tensile_surface_stress_averaged_over_directions_N_per_m": 1.6, "outer_atoms_move_out_from_slab_middle_A": {"Y": -0.21, "In": 0.06}}, "ground_state": {"method": "r²SCAN", "program": "dft", "energy_above_hull_meV_per_atom": 0, "magnetic_order": "none"}, "notes_on_the_results": {"notes": ["Another cut of this face gives 0.89 J/m², as the mean of its two sides.", "Another cut of this face gives 0.85 J/m².", "The remaining notes are on the crystal's structure and ground state.", "Learned potentials relaxed some other structures of this formula and put them higher, and DFT didn't calculate them, so one may still be lower."]}, "run_times": {"this_property": ["The learned potential PET-OMat, first guess at the structure, which DFT may not use (4 atoms): 7 s on 4 vCPUs (AMD EPYC).", "The learned potential PET-OMat, screening and relaxations of candidate slabs, 3 runs (at most 112 atoms): from 23 s (1 face) to 76 s (9 faces) on 16 vCPUs (AMD EPYC), summing to 2.1 min.", "r²SCAN relaxation in a fixed cell, 5 runs (cell with vacuum): from 15 s (24 atoms, 36 k-points, 5 steps) to 92 s (20 atoms, 48 k-points, 5 steps) on 16 vCPUs, summing to 4.0 min.", "r²SCAN single point, 4 runs (cell with vacuum): from 13 s (24 atoms, 81 k-points) to 93 s (40 atoms, 54 k-points) on 16 vCPUs, summing to 3.1 min.", "r²SCAN single point, 5 runs: from 16 s (4 atoms, 2,160 k-points) to 39 s (8 atoms, 1,080 k-points) on 4 vCPUs (AMD EPYC), summing to 2.0 min.", "Together these used 2.6 vCPU-hours.", "These runs were for 5 cuts of its faces together."]}}